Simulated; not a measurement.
{"conductor": "NiSi (MnP type)", "space_group": "Pnma (62)", "shape": "a free-standing wire along [001]", "atoms_in_the_bare_cut's_repeat": "Ni21Si21", "nominal_diameter_nm_at_r²SCAN's_lattice": 1.07, "series": ["The wires of NiSi (MnP type) along [001]", "Conductors' bare wires of about 1.25 nm in diameter"], "about": "The ballistic conductance counts the channels that are open along the current, with the atoms at rest. It's the most that this perfect periodic structure could pass, with ideal contacts, and isn't a resistivity: a real line conducts far less once it's longer than a mean free path, and roughness can scatter its surface's states most.", "method": "Plane-wave PAW DFT in VASP, in r²SCAN, PBEsol and RPBE, at 450 eV, with the datasets Si and Ni, about 11 Å of vacuum and no dipole correction. The structure is r²SCAN's, and in PBEsol and RPBE it's scaled evenly to that method's own bulk volume, without being relaxed again. The self-consistent run, which gives the work function, has a Gaussian smearing of 0.06 eV, and k-points that span 60 Å or more. In its fixed potential we took the bands and their slopes at 36 k-points in r²SCAN, on a mesh that is 3 times as fine near the Fermi level. Our own script then continued each level linearly across its cell of that mesh, found the chemical potential at 300 K, and averaged the number of open channels over the electrons' energies. The bulk's values are calculated likewise, along the same direction. The nominal diameter and cross-section are those of a cylinder that holds the conductor's atoms at the bulk's mean volume for an atom. The excess energy is at 0 K, over as much of the bulk crystal as its atoms make. 1 fΩ m² is 10⁻¹⁵ Ω m², and one quantum is 77.5 µS.", "structure_found_by": "Of the round cuts of about this diameter through the crystal, we took the one that breaks the fewest bonds for its girth and keeps near the formula, by a count of bonds and not by DFT. It keeps r²SCAN's bulk lattice along its axis, in the shortest repeat. PBEsol relaxed all its atoms, both as cut and from a shaken start with no symmetry. The shaken one ended no lower, to within 11 meV, so r²SCAN then relaxed the other. Longer repeats and other packings weren't searched, so it needn't be the lowest form, and a real wire might reconstruct or break up. r²SCAN's relaxation has 0.1 eV of smearing, and k-points that span 40 Å or more. With those it also tried a start with parallel moments and one with mixed signs. No moment of 0.1 μB stayed that lowers the cell by 3 meV, so the final runs start with no spin.", "tests": "Our sums gave free electrons' exact conductance within 1% in one, two and three dimensions, but they can miscount at a node or a small gap, usually upwards, unless the mesh there is very fine. Several metals' bulk conductances are within about 1% of those that a second code, our DFT code, gave by another method, and CoSi's and CuAl2's within 3%. A finer mesh moved most tested bulks' by at most about 1%. In six wires, of Cu, Ru, Mo, NiAl, CoSi and NbAs, a cutoff of 600 eV, 5 Å more vacuum or denser k-points in the self-consistent run moved r²SCAN's conductance by at most 1.3%, its excess energy by 0.2% and its work function by 0.09 eV (2%). Two other settings matter more. ", "lab_check": "The conductance hasn't been checked against measurements. The work functions missed our check, on 24 clean faces of ten elements, in films of 1.5 nm or more, against Derry, Kern and Worth's recommended values (as arXiv:1902.07811 quotes them). On average r²SCAN's were 0.28 eV (5.9%) off, PBEsol's 0.20 eV (4.2%) and RPBE's 0.41 eV (8.7%), mostly too low, where our mark was 5%. Their changes between faces were 38 to 43% off, against a mark of 35%, though about 89% had the right sign.", "doubts": ["Some of these results are doubtful; see the notes after them."], "results": {"r²SCAN": {"ballistic_conductance_along": {"[001]": {"in_quanta_of_2e2_over_h": 4.04, "per_area_of_the_cross_section_per_fOhm_m2": 0.349, "the_bulk's_per_fOhm_m2": 0.502, "over_the_bulk's": 0.694, "quanta_with_the_chemical_potential_shifted_by_eV": {"-0.2": 2.46, "-0.1": 2.99, "+0.1": 2.59, "+0.2": 2.09}, "conductivity_over_the_bulk's_if_all_states_had_one_lifetime": 0.228}}, "density_of_states_at_the_chemical_potential_per_eV_and_atom_of_the_conductor": 0.434, "the_bulk's_density_of_states": 0.248, "work_function_eV": 4.6, "excess_energy_eV_per_atom": 0.57, "excess_energy_per_nominal_surface_J_m2": 2.05}, "PBEsol": {"lengths_scaled_by": 0.9976, "ballistic_conductance_along": {"[001]": {"in_quanta_of_2e2_over_h": 3.96, "per_area_of_the_cross_section_per_fOhm_m2": 0.344, "the_bulk's_per_fOhm_m2": 0.511, "over_the_bulk's": 0.672, "quanta_with_the_chemical_potential_shifted_by_eV": {"-0.2": 2.37, "-0.1": 2.93, "+0.1": 2.45, "+0.2": 2.28}, "conductivity_over_the_bulk's_if_all_states_had_one_lifetime": 0.211}}, "density_of_states_at_the_chemical_potential_per_eV_and_atom_of_the_conductor": 0.484, "the_bulk's_density_of_states": 0.258, "work_function_eV": 4.6, "excess_energy_eV_per_atom": 0.602, "excess_energy_per_nominal_surface_J_m2": 2.18}, "RPBE": {"lengths_scaled_by": 1.0158, "ballistic_conductance_along": {"[001]": {"in_quanta_of_2e2_over_h": 3.74, "per_area_of_the_cross_section_per_fOhm_m2": 0.313, "the_bulk's_per_fOhm_m2": 0.49, "over_the_bulk's": 0.639, "quanta_with_the_chemical_potential_shifted_by_eV": {"-0.2": 2.42, "-0.1": 2.78, "+0.1": 2.44, "+0.2": 2.8}, "conductivity_over_the_bulk's_if_all_states_had_one_lifetime": 0.192}}, "density_of_states_at_the_chemical_potential_per_eV_and_atom_of_the_conductor": 0.516, "the_bulk's_density_of_states": 0.276, "work_function_eV": 4.45, "excess_energy_eV_per_atom": 0.471, "excess_energy_per_nominal_surface_J_m2": 1.64}}, "agreement_on_the_conductance_per_area": {"[001]": {"range_across_methods_as_percent_of_their_mean": 11, "it_is": "below the bulk's in every method"}}, "inside_the_wire": {"about": "In r²SCAN. The shares of the conductance along [001] weigh each state by its projections on the atoms' spheres, which favour d orbitals.", "a_bond_joins_atoms_of_the_ideal_cut_within_A": 2.72, "percent_of_the_bulk's_bonds_lost": 22, "mean_change_in_a_bond's_length_percent": -0.1, "widest_distance_across_between_nuclei_A": 10.6, "percent_of_atoms_that_lost_a_bond": 62, "percent_of_the_conductance_on_those": 72}, "structure_in_r²SCAN": {"repeat_A": [[5.5713, 0.0, 0.0]], "currents'_directions": {"[001]": [1.0, 0.0, 0.0]}, "atoms_A": [["Si", 2.328, 6.06, 9.374], ["Si", 5.039, 4.525, 8.819], ["Ni", 4.508, 6.286, 10.262], ["Ni", 4.059, 6.445, 7.874], ["Ni", 1.6, 4.134, 8.01], ["Ni", 1.101, 4.447, 10.462], ["Si", 5.419, 8.092, 8.847], ["Si", 0.649, 5.927, 7.041], ["Si", 3.238, 4.828, 11.444], ["Ni", 1.82, 7.722, 7.806], ["Ni", 1.06, 7.594, 10.623], ["Si", 2.5, 2.726, 9.631], ["Si", 0.159, 5.821, 12.078], ["Ni", 4.531, 2.985, 10.561], ["Ni", 3.781, 2.871, 7.822], ["Si", 3.235, 4.824, 6.629], ["Si", 3.065, 7.556, 11.652], ["Si", 0.118, 2.791, 6.588], ["Si", 3.224, 7.71, 5.968], ["Ni", 3.759, 6.116, 13.325], ["Ni", 4.705, 6.11, 5.403], ["Si", 2.626, 8.927, 9.567], ["Ni", 1.294, 4.411, 5.409], ["Ni", 1.669, 4.354, 13.016], ["Si", 0.442, 2.603, 12.284], ["Ni", 4.534, 8.948, 10.724], ["Ni", 3.869, 9.049, 7.669], ["Ni", 1.351, 6.988, 5.131], ["Ni", 1.523, 7.068, 13.315], ["Si", 5.215, 1.504, 8.851], ["Si", -0.022, 8.353, 6.284], ["Ni", 1.618, 1.572, 7.895], ["Ni", 1.039, 1.468, 10.568], ["Ni", 4.441, 3.803, 13.124], ["Ni", 4.082, 3.586, 5.085], ["Si", 2.885, 5.545, 4.211], ["Si", 0.277, 8.754, 12.534], ["Si", 5.708, 5.328, 14.469], ["Si", 2.821, 2.417, 12.125], ["Si", 5.189, 7.581, 14.633], ["Si", 2.403, 2.396, 5.977], ["Ni", 3.795, 8.677, 13.376]]}, "notes_on_the_results": {"doubts": ["An atom moved by 1.6 Å from the ideal cut, so this has partly rebuilt itself, and may no longer have the named faces or the crystal's packing."]}, "run_times": ["r²SCAN relaxation of a bulk crystal, in VASP, 2 runs (8 atoms): 88 to 351 s each on 16 vCPUs (AMD EPYC).", "r²SCAN bands of a bulk crystal, in VASP (8 atoms): 718 s on 32 vCPUs (AMD EPYC).", "PBEsol relaxation of a bulk crystal, in VASP, which ended unfinished (8 atoms): 273 s on 16 vCPUs (AMD EPYC).", "PBEsol relaxation of a bulk crystal, in VASP (8 atoms): 122 s on 16 vCPUs (AMD EPYC).", "PBEsol bands of a bulk crystal, in VASP (8 atoms): 364 s on 32 vCPUs (AMD EPYC).", "RPBE relaxation of a bulk crystal, in VASP, which ended unfinished (8 atoms): 314 s on 16 vCPUs (AMD EPYC).", "RPBE relaxation of a bulk crystal, in VASP (8 atoms): 87 s on 16 vCPUs (AMD EPYC).", "RPBE bands of a bulk crystal, in VASP (8 atoms): 421 s on 32 vCPUs (AMD EPYC).", "PBEsol relaxation of a wire, in VASP, which ended unfinished, 6 runs (42 atoms): 2,050 to 3,099 s each on 32 vCPUs (AMD EPYC, Intel Xeon).", "PBEsol relaxation of a wire, in VASP, 2 runs (42 atoms): 1,121 to 1,452 s each on 32 vCPUs (Intel Xeon).", "r²SCAN relaxation of a wire, in VASP, which ended unfinished (42 atoms): 5,623 s on 32 vCPUs (AMD EPYC).", "r²SCAN relaxation of a wire, in VASP (42 atoms): 494 s on 32 vCPUs (Intel Xeon).", "r²SCAN single point of a wire, in VASP, 2 runs (42 atoms): 1,040 to 2,003 s each on 32 vCPUs (Intel Xeon).", "r²SCAN bands of a wire, in VASP (42 atoms): 5,739 s on 32 vCPUs (AMD EPYC).", "r²SCAN single point of a bulk crystal, in VASP (8 atoms): 323 s on 16 vCPUs (AMD EPYC).", "PBEsol bands of a wire, in VASP (42 atoms): 2,548 s on 32 vCPUs (AMD EPYC).", "PBEsol single point of a bulk crystal, in VASP (8 atoms): 138 s on 16 vCPUs (AMD EPYC).", "RPBE bands of a wire, in VASP (42 atoms): 2,272 s on 32 vCPUs (Intel Xeon).", "RPBE single point of a bulk crystal, in VASP (8 atoms): 141 s on 16 vCPUs (AMD EPYC)."]}